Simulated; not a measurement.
{"material": "amorphous Ge₀.₆Al₀.₄O₁.₃₁N₀.₃₃ on Si", "family": "amorphous insulators on silicon, germanium and other cubic channels", "design": {"channel": "Si", "host": "Ge", "guest": "Al", "share": 0.4, "nitrogen": 0.2}, "what": "one cell of amorphous Ge₀.₆Al₀.₄O₁.₃₁N₀.₃₃", "formula": "Al18Ge27N14O60", "method": "Quenched from the melt with the learned potential PET-MAD, which also gave the vibrations, and relaxed with its cell in r²SCAN (our DFT code). The gap with vibrations is from one snapshot, so its difference from the gap at rest is noisy. A gap is at Γ. It passes over one filled level for every 20 anions, and up to as many empty ones that are spread over fewer than ten atoms. The optical permittivity is from r²SCAN in VASP.", "check_against_measurements": {"summary": "This method failed its check, against internal photoemission from one group on 12 channels and photoemission from seven groups on silicon. Between channels, a change in the insulator's conduction edge over the channel's valence edge was 0.68 eV off (root mean square), where 0.5 was allowed and predicting no change gives 0.70. A change of insulator was 0.69 eV off for electrons, against 0.64, and 0.87 for holes, against 0.92. Without silica, both were about twice as far off as predicting no change. Against internal photoemission, the conduction edges of insulators other than silica lay 0.5 eV too low on silicon, on average, and 0.5 eV too high on germanium. Barriers for holes were 0.7 eV too high on average, and Al₂O₃'s and HfO₂'s on silicon 0.9 to 2.3 eV too high. Nine of the alloy channels weren't compared, SiGe among them. The channel's gap, which the barrier for electrons subtracts, is unchecked, as are the density, the permittivity and the bonds.", "properties": {}}, "caveats": ["By our own rule, a cell is partly crystallised if its cations' strongest Bragg peak is over half a perfect crystal's. Glassy ones have 0.15 to 0.4 of it, and some lie between.", "The hybrid's gaps of these glasses can miss those of real films by about 2 eV either way. Silica's is 9.9 eV against a measured 8.9 (Afanas'ev and Stesmans, 2000)."], "quench_ps": 14.7, "partly_crystallised": false, "density_g_cm3": 3.658, "optical_permittivity_zz": 2.967, "gap_ev": {"r2scan": 3.17, "hse06": 4.217, "dielectric_dependent_pbe0": 5.802, "dielectric_dependent_pbe0_with_vibrations": 5.593}, "cations": {"Al": {"anions_around": 4.333, "median_bond_angstrom": 1.808}, "Ge": {"anions_around": 4.185, "median_bond_angstrom": 1.8}}, "largest_force_left_ev_angstrom": 0.054, "structure_from_learned_potential": {"lattice_angstrom": [[11.771, 0.0, 0.0], [0.0, 11.771, 0.0], [0.0, 0.0, 11.771]], "sites_fractional": [["O", 0.1244, 0.3144, 0.6054], ["Al", 0.5832, 0.8873, 0.5807], ["O", 0.4391, 0.2089, 0.0458], ["O", 0.3721, 0.7618, 0.1814], ["Al", 0.9005, 0.7414, 0.9221], ["O", 0.7794, 0.4836, 0.1471], ["Al", 0.5003, 0.2879, 0.9317], ["O", 0.8246, 0.7569, 0.046], ["O", 0.8202, 0.1655, 0.2232], ["Al", 0.1896, 0.6155, 0.6927], ["O", 0.057, 0.4203, 0.8762], ["O", 0.3373, 0.1796, 0.5905], ["N", 0.8087, 0.4482, 0.6847], ["O", 0.8918, 0.6066, 0.866], ["O", 0.5079, 0.5814, 0.1429], ["O", 0.6094, 0.461, 0.3091], ["O", 0.9239, 0.0221, 0.3939], ["O", 0.3855, 0.37, 0.6871], ["Ge", 0.9437, 0.3202, 0.8976], ["Ge", 0.7222, 0.366, 0.7845], ["O", 0.2204, 0.7367, 0.7976], ["O", 0.6768, 0.0615, 0.3835], ["O", 0.7889, 0.1167, 0.5641], ["O", 0.0754, 0.9394, 0.8117], ["O", 0.2901, 0.1636, 0.1737], ["Al", 0.7251, 0.9029, 0.8327], ["Ge", 0.3254, 0.2953, 0.1027], ["O", 0.2342, 0.8699, 0.9997], ["Al", 0.2146, 0.1367, 0.305], ["Al", 0.2581, 0.7138, 0.2805], ["O", 0.5765, 0.3923, 0.8327], ["Ge", 0.3604, 0.2772, 0.4806], ["O", 0.6753, 0.6855, 0.2803], ["Al", 0.708, 0.0729, 0.2332], ["Ge", 0.5247, 0.1009, 0.3761], ["O", 0.5901, 0.7728, 0.0777], ["N", 0.076, 0.1445, 0.2197], ["Ge", 0.4193, 0.4572, 0.8024], ["O", 0.5009, 0.9776, 0.4882], ["Ge", 0.6841, 0.8295, 0.328], ["O", 0.833, 0.04, 0.7917], ["N", 0.3896, 0.3802, 0.2118], ["O", 0.6317, 0.7851, 0.836], ["Ge", 0.8517, 0.7732, 0.5437], ["O", 0.806, 0.659, 0.6331], ["Ge", 0.404, 0.9097, 0.3797], ["O", 0.4189, 0.7542, 0.9495], ["Ge", 0.7364, 0.1026, 0.6963], ["N", 0.231, 0.2928, 0.383], ["Ge", 0.5724, 0.6947, 0.9343], ["Ge", 0.1123, 0.6822, 0.0777], ["O", 0.977, 0.3535, 0.2045], ["O", 0.4984, 0.2337, 0.4342], ["O", 0.2457, 0.5706, 0.305], ["N", 0.7253, 0.8542, 0.4793], ["Ge", 0.3665, 0.8501, 0.0571], ["Ge", 0.3859, 0.7046, 0.5058], ["O", 0.8663, 0.8397, 0.813], ["O", 0.4588, 0.6009, 0.8363], ["O", 0.1655, 0.0543, 0.4221], ["O", 0.4677, 0.6286, 0.4018], ["O", 0.6528, 0.9664, 0.6969], ["Ge", 0.0857, 0.2071, 0.7032], ["Ge", 0.0907, 0.3302, 0.4602], ["O", 0.4534, 0.1882, 0.8237], ["N", 0.3856, 0.0454, 0.314], ["O", 0.593, 0.3717, 0.0624], ["Ge", 0.5227, 0.4408, 0.1779], ["O", 0.1379, 0.7538, 0.201], ["O", 0.9793, 0.2227, 0.0036], ["Al", 0.2982, 0.4383, 0.3251], ["Ge", 0.7217, 0.8561, 0.0769], ["Al", 0.7432, 0.5486, 0.2912], ["N", 0.7991, 0.3679, 0.9183], ["N", 0.9832, 0.2233, 0.4364], ["O", 0.9533, 0.7124, 0.46], ["O", 0.9579, 0.2458, 0.7706], ["O", 0.0447, 0.7639, 0.9664], ["O", 0.9037, 0.5853, 0.2741], ["Al", 0.7362, 0.5273, 0.5729], ["Ge", 0.9061, 0.5635, 0.7298], ["O", 0.6598, 0.5804, 0.9539], ["Al", 0.522, 0.7105, 0.2116], ["Ge", 0.3471, 0.2287, 0.7331], ["O", 0.4893, 0.7752, 0.5896], ["N", 0.1839, 0.3429, 0.0676], ["O", 0.7979, 0.5285, 0.4371], ["Ge", 0.9327, 0.4894, 0.1652], ["O", 0.4419, 0.9705, 0.0753], ["N", 0.0308, 0.5502, 0.0721], ["O", 0.6794, 0.2262, 0.7449], ["O", 0.903, 0.9025, 0.5987], ["N", 0.2301, 0.6004, 0.0057], ["O", 0.3914, 0.4241, 0.4502], ["O", 0.3859, 0.3889, 0.9323], ["N", 0.7376, 0.9193, 0.216], ["Al", 0.9471, 0.5707, 0.4167], ["Al", 0.7927, 0.0067, 0.4696], ["Al", 0.1476, 0.8404, 0.8853], ["Ge", 0.0648, 0.2571, 0.119], ["N", 0.0367, 0.0731, 0.641], ["O", 0.0496, 0.4692, 0.4377], ["O", 0.5314, 0.8374, 0.3103], ["O", 0.2847, 0.6313, 0.5826], ["N", 0.3069, 0.7998, 0.4095], ["O", 0.0421, 0.5929, 0.6768], ["O", 0.2094, 0.2029, 0.7888], ["Al", 0.71, 0.4567, 0.0129], ["Al", 0.4292, 0.0931, 0.1543], ["O", 0.7112, 0.9582, 0.9719], ["O", 0.5966, 0.4987, 0.5622], ["Al", 0.5245, 0.4954, 0.4375], ["Ge", 0.945, 0.1588, 0.2988], ["Ge", 0.1407, 0.471, 0.9909], ["Ge", 0.9552, 0.9631, 0.7324], ["Ge", 0.3154, 0.6495, 0.8859], ["Ge", 0.0379, 0.0828, 0.4897], ["O", 0.2695, 0.5292, 0.7925], ["O", 0.5672, 0.1254, 0.2198]]}, "structure_after_r2scan": {"lattice_angstrom": [[11.409, 0.074, -0.022], [0.074, 11.918, 0.01], [-0.022, 0.01, 12.03]], "sites_fractional": [["O", 0.1222, 0.3072, 0.6055], ["Al", 0.5779, 0.8891, 0.578], ["O", 0.4411, 0.2115, 0.0459], ["O", 0.3698, 0.763, 0.1791], ["Al", 0.8977, 0.7419, 0.9167], ["O", 0.7775, 0.4874, 0.1476], ["Al", 0.4994, 0.2921, 0.9341], ["O", 0.8286, 0.7597, 0.042], ["O", 0.8189, 0.1652, 0.2273], ["Al", 0.1913, 0.6221, 0.6943], ["O", 0.0625, 0.4163, 0.8788], ["O", 0.3501, 0.1849, 0.5933], ["N", 0.8104, 0.4509, 0.6868], ["O", 0.8897, 0.6089, 0.8633], ["O", 0.5089, 0.5842, 0.1462], ["O", 0.6115, 0.4638, 0.3111], ["O", 0.9265, 0.0205, 0.3974], ["O", 0.3869, 0.3732, 0.6911], ["Ge", 0.9484, 0.3171, 0.9016], ["Ge", 0.7251, 0.3671, 0.784], ["O", 0.2226, 0.7394, 0.7992], ["O", 0.6761, 0.0528, 0.3789], ["O", 0.7786, 0.1103, 0.5615], ["O", 0.0763, 0.9421, 0.8117], ["O", 0.2939, 0.1693, 0.1786], ["Al", 0.7222, 0.9069, 0.8324], ["Ge", 0.3288, 0.2974, 0.1092], ["O", 0.2314, 0.8752, 0.0001], ["Al", 0.2207, 0.1341, 0.3083], ["Al", 0.2544, 0.7103, 0.2765], ["O", 0.5773, 0.3947, 0.8356], ["Ge", 0.3634, 0.2773, 0.4809], ["O", 0.6786, 0.6883, 0.2781], ["Al", 0.7092, 0.069, 0.233], ["Ge", 0.5208, 0.0952, 0.3709], ["O", 0.591, 0.7746, 0.0767], ["N", 0.0781, 0.1439, 0.2242], ["Ge", 0.4201, 0.4595, 0.8044], ["O", 0.4946, 0.9748, 0.4822], ["Ge", 0.6863, 0.8309, 0.3253], ["O", 0.8261, 0.0376, 0.787], ["N", 0.3914, 0.3826, 0.2152], ["O", 0.6323, 0.7872, 0.8391], ["Ge", 0.853, 0.7708, 0.5431], ["O", 0.8038, 0.6594, 0.6311], ["Ge", 0.3975, 0.9068, 0.3756], ["O", 0.4176, 0.7533, 0.9524], ["Ge", 0.7283, 0.103, 0.6926], ["N", 0.2314, 0.291, 0.3853], ["Ge", 0.5739, 0.6966, 0.9349], ["Ge", 0.1088, 0.6791, 0.0727], ["O", 0.9768, 0.3537, 0.2061], ["O", 0.4992, 0.2275, 0.427], ["O", 0.2438, 0.5692, 0.3043], ["N", 0.7255, 0.8525, 0.476], ["Ge", 0.3662, 0.8504, 0.0575], ["Ge", 0.3828, 0.7059, 0.5034], ["O", 0.8658, 0.8404, 0.8094], ["O", 0.4626, 0.6019, 0.8388], ["O", 0.1706, 0.0575, 0.4269], ["O", 0.4696, 0.6289, 0.407], ["O", 0.6425, 0.9678, 0.6946], ["Ge", 0.0848, 0.2032, 0.7036], ["Ge", 0.0889, 0.3256, 0.463], ["O", 0.459, 0.1921, 0.8275], ["N", 0.3791, 0.0406, 0.3095], ["O", 0.5915, 0.3776, 0.0628], ["Ge", 0.5254, 0.4454, 0.1803], ["O", 0.132, 0.7491, 0.1945], ["O", 0.9795, 0.2219, 0.0088], ["Al", 0.2951, 0.4367, 0.3273], ["Ge", 0.724, 0.8593, 0.0751], ["Al", 0.7445, 0.5507, 0.2932], ["N", 0.7999, 0.3682, 0.9178], ["N", 0.9787, 0.221, 0.4386], ["O", 0.9572, 0.71, 0.46], ["O", 0.9583, 0.2415, 0.7778], ["O", 0.0457, 0.7608, 0.9607], ["O", 0.9082, 0.5795, 0.2778], ["Al", 0.7364, 0.5267, 0.5737], ["Ge", 0.9047, 0.566, 0.7305], ["O", 0.6638, 0.5835, 0.9564], ["Al", 0.5254, 0.7141, 0.2062], ["Ge", 0.3533, 0.2328, 0.7333], ["O", 0.4854, 0.7775, 0.5872], ["N", 0.1838, 0.342, 0.0719], ["O", 0.7971, 0.5336, 0.4395], ["Ge", 0.9342, 0.4888, 0.1666], ["O", 0.442, 0.9702, 0.0749], ["N", 0.0281, 0.5479, 0.0696], ["O", 0.6817, 0.2321, 0.7359], ["O", 0.9051, 0.8979, 0.5987], ["N", 0.2315, 0.5979, 0.0038], ["O", 0.3925, 0.4223, 0.4497], ["O", 0.3812, 0.3924, 0.9306], ["N", 0.7404, 0.918, 0.213], ["Al", 0.9508, 0.5698, 0.4184], ["Al", 0.792, 0.0022, 0.4699], ["Al", 0.1482, 0.8424, 0.8855], ["Ge", 0.0646, 0.255, 0.1244], ["N", 0.0324, 0.0728, 0.6413], ["O", 0.0519, 0.4649, 0.4425], ["O", 0.5294, 0.8374, 0.3063], ["O", 0.2805, 0.6364, 0.5814], ["N", 0.3007, 0.7961, 0.4036], ["O", 0.0417, 0.5977, 0.6767], ["O", 0.2132, 0.1995, 0.7856], ["Al", 0.7114, 0.4588, 0.0126], ["Al", 0.4286, 0.0927, 0.1497], ["O", 0.7109, 0.9592, 0.9706], ["O", 0.5946, 0.4933, 0.5633], ["Al", 0.5256, 0.4964, 0.4387], ["Ge", 0.9454, 0.1559, 0.304], ["Ge", 0.1436, 0.4681, 0.9931], ["Ge", 0.954, 0.961, 0.7298], ["Ge", 0.3157, 0.6488, 0.8866], ["Ge", 0.039, 0.0828, 0.4933], ["O", 0.2701, 0.5339, 0.7902], ["O", 0.565, 0.1222, 0.2193]]}, "run_times": ["r²SCAN and HSE06 on the channel's crystal in our DFT code (8 atoms): 26 s on 16 vCPUs (Intel Xeon).", "melt, quench and vibrations of the glass with PET-MAD, 6 runs (119 atoms): 2,184 to 2,567 s each on 4 vCPUs (AMD EPYC).", "r²SCAN relaxation of the glass in our DFT code, 6 runs (119 atoms): 237 to 521 s each on 16 vCPUs (Intel Xeon).", "levels of the glass in our DFT code, once with HSE06 and twice with dielectric-dependent PBE0, 6 runs (119 atoms): 256 to 928 s each on 16 vCPUs (AMD EPYC, Intel Xeon).", "melt and quench of the insulator on the channel with PET-MAD, 10 runs (234 atoms): 526 to 2,603 s each on 16 vCPUs (AMD EPYC, Intel Xeon).", "r²SCAN relaxation of the stack in our DFT code, 10 runs (234 atoms): 200 to 549 s each on 16 vCPUs (AMD EPYC, Intel Xeon)."]}